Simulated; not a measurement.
{"series": "Exchange of hydroxide, oxide or water for HF, to give Sn(IV) with 4 × fluoride, at a net charge of q", "what_changes": "the net charge q, by protons", "about": "These values are gathered from the members' own records, and the series may have further members that aren't given here. A pair of members is compared in the methods that have both. The methods disagree on it if two put it in opposite orders, each by more than any stated margin, and it's otherwise too close to tell if one is within that margin. Signs are counted likewise. A percentage is null where the mean size is within the margin. Agreement between methods doesn't show that they're right.", "quantities": [{"quantity": "log₁₀ K of exchange, with 12 outer waters", "methods_and_checks": ["Single points in def2-TZVPD and SMD water, with any CCSD(T) in a local approximation (DLPNO) and near its basis limit, on B3LYP-D4's structures and vibrations of the lowest forms that a learned potential proposed, at 25 °C. Any CCSD(T) has ωB97M-V's outer waters. All methods share their arrangements, which scatter by about 6 kJ/mol a solute, so small differences between members may be chance. We found too few measured constants of this sort to check it. As a rough guide, this is the check of our binding constants. Against 553 binding constants that were measured, or follow from measured constants, ωB97M-V's values with 12 outer waters were 2.5 powers of ten off on average (50% of their mean size), with a mean error of +1.8."], "members": [{"member": "q = 0", "note": "[SnF₃(OH)(H₂O)₂] + HF ⇌ [SnF₄(H₂O)₂] + H₂O.", "ωB97M-V": 2.8, "PBE0-D3(BJ)": 2.8, "r²SCAN-D4": 2.4, "CCSD(T)": 2.5}, {"member": "q = −2", "note": "[SnF₃(OH)₃]²⁻ + HF ⇌ [SnF₄(OH)₂]²⁻ + H₂O.", "ωB97M-V": 5.7, "PBE0-D3(BJ)": 5.2, "r²SCAN-D4": 4.6, "CCSD(T)": 5.5}], "agreement": {"margin": 0.5, "all methods": {"on_each_member's_sign": {"agree": 2, "disagree": 0}, "on_each_pair's_order": {"agree": 1, "disagree": 0}}, "PBE0-D3(BJ) against ωB97M-V": {"on_each_member's_sign": {"agree": 2, "disagree": 0}, "on_each_pair's_order": {"agree": 1, "disagree": 0}, "mean_difference": -0.25, "mean_absolute_difference_as_percent_of_the_mean_size": 5.9, "mean_absolute_difference_in_changes_between_members_as_percent_of_their_mean_size": 17.2}, "r²SCAN-D4 against ωB97M-V": {"on_each_member's_sign": {"agree": 2, "disagree": 0}, "on_each_pair's_order": {"agree": 1, "disagree": 0}, "mean_difference": -0.75, "mean_absolute_difference_as_percent_of_the_mean_size": 17.6, "mean_absolute_difference_in_changes_between_members_as_percent_of_their_mean_size": 24.1}, "CCSD(T) against ωB97M-V": {"on_each_member's_sign": {"agree": 2, "disagree": 0}, "on_each_pair's_order": {"agree": 1, "disagree": 0}, "mean_difference": -0.25, "mean_absolute_difference_as_percent_of_the_mean_size": 5.9, "mean_absolute_difference_in_changes_between_members_as_percent_of_their_mean_size": 3.4}}}, {"quantity": "log₁₀ K of exchange, with no outer waters", "methods_and_checks": ["Single points in def2-TZVPD and SMD water, with any CCSD(T) in a local approximation (DLPNO) and near its basis limit, on B3LYP-D4's structures and vibrations of the lowest forms that a learned potential proposed, at 25 °C. Each species' form was chosen by ωB97M-V, allowing for outer waters, and so needn't be its lowest without them, or in another method. We found too few measured constants of this sort to check it. As a rough guide, this is the check of our binding constants. Against 553 binding constants that were measured, or follow from measured constants, ωB97M-V's values with no outer waters were 9.3 powers of ten off on average (185% of their mean size), with a mean error of +9.3."], "members": [{"member": "q = 0", "note": "[SnF₃(OH)(H₂O)₂] + HF ⇌ [SnF₄(H₂O)₂] + H₂O.", "ωB97M-V": 5.8, "PBE0-D3(BJ)": 5.7, "r²SCAN-D4": 6.3, "LC-ωPBE-D3(BJ)": 6.2, "CCSD(T)": 5.5}, {"member": "q = −2", "note": "[SnF₃(OH)₃]²⁻ + HF ⇌ [SnF₄(OH)₂]²⁻ + H₂O.", "ωB97M-V": 9.4, "PBE0-D3(BJ)": 9.3, "r²SCAN-D4": 9.7, "LC-ωPBE-D3(BJ)": 9.8, "CCSD(T)": 9.1}], "agreement": {"margin": 0.5, "all methods": {"on_each_member's_sign": {"agree": 2, "disagree": 0}, "on_each_pair's_order": {"agree": 1, "disagree": 0}}, "PBE0-D3(BJ) against ωB97M-V": {"on_each_member's_sign": {"agree": 2, "disagree": 0}, "on_each_pair's_order": {"agree": 1, "disagree": 0}, "mean_difference": -0.1, "mean_absolute_difference_as_percent_of_the_mean_size": 1.3, "mean_absolute_difference_in_changes_between_members_as_percent_of_their_mean_size": 0.0}, "r²SCAN-D4 against ωB97M-V": {"on_each_member's_sign": {"agree": 2, "disagree": 0}, "on_each_pair's_order": {"agree": 1, "disagree": 0}, "mean_difference": 0.4, "mean_absolute_difference_as_percent_of_the_mean_size": 5.3, "mean_absolute_difference_in_changes_between_members_as_percent_of_their_mean_size": 5.6}, "LC-ωPBE-D3(BJ) against ωB97M-V": {"on_each_member's_sign": {"agree": 2, "disagree": 0}, "on_each_pair's_order": {"agree": 1, "disagree": 0}, "mean_difference": 0.4, "mean_absolute_difference_as_percent_of_the_mean_size": 5.3, "mean_absolute_difference_in_changes_between_members_as_percent_of_their_mean_size": 0.0}, "CCSD(T) against ωB97M-V": {"on_each_member's_sign": {"agree": 2, "disagree": 0}, "on_each_pair's_order": {"agree": 1, "disagree": 0}, "mean_difference": -0.3, "mean_absolute_difference_as_percent_of_the_mean_size": 3.9, "mean_absolute_difference_in_changes_between_members_as_percent_of_their_mean_size": 0.0}}}, {"quantity": "the product's shortest bond from the centre to that ligand, in Å", "methods_and_checks": ["B3LYP-D4 in C-PCM water, with no outer waters. Each species' form was chosen by ωB97M-V, allowing for outer waters, and so needn't be its lowest without them, or in another method."], "members": [{"member": "q = 0", "note": "In [SnF₄(H₂O)₂].", "B3LYP-D4": 1.97}, {"member": "q = −2", "note": "In [SnF₄(OH)₂]²⁻.", "B3LYP-D4": 2.032}]}]}